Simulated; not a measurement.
{"formula": "SrNiRhP2", "space_group": "I-4m2", "property": "electric field gradients and quadrupole couplings", "method": {"name": "r²SCAN", "program": "our DFT code", "known_error": "In our tests on 74 crystals, 83 quadrupole couplings of various elements lay typically 10% from the measured ones, and within 25% four times in five, though small ones can be far off."}, "notes": ["The gradients are for atoms at rest. Vzz is the tensor's principal value of largest size. A coupling is the size of eQVzz/h, for the isotope's tabulated quadrupole moment Q (Stone, IAEA, INDC(NDS)-0833, 2021).", "The gradient at Ni is less sure than the known error says. In our repeats of gradients over 0.3 × 10²¹ V/m² that passed our other checks, our DFT code's and VASP's sizes differed by over a quarter at 17 of 48 sites of Ni and 12 of 44 of Ir, against 4% of all others."], "caution": "Some of these results are doubtful; see the notes after them.", "structure": {"cell": {"a": 3.926, "c": 11.552}, "sites": [["Sr", "2a", 0, 0, 0], ["Ni", "2c", 0, 0.5, 0.25], ["Rh", "2d", 0, 0.5, 0.75], ["P", "4e", 0, 0, 0.353]], "relaxed_in": "r²SCAN", "starting_structure": "a calculated one from the Alexandria database"}, "values": {"sites": {"Sr": {"Vzz_1e21_V_per_m2": -1.67, "asymmetry": 0.0, "isotope": "87Sr", "quadrupole_coupling_size_MHz": 12.3, "highest_NQR_line_MHz": 2.05}, "Ni": {"Vzz_1e21_V_per_m2": 2.21, "asymmetry": 0.0, "Vzz_axis": "along c", "isotope": "61Ni", "quadrupole_coupling_size_MHz": 8.66, "highest_NQR_line_MHz": 4.33}, "Rh": {"Vzz_1e21_V_per_m2": 2.34, "asymmetry": 0.0}, "P": {"Vzz_1e21_V_per_m2": 0.25, "asymmetry": 0.32}}}, "ground_state": {"method": "r²SCAN", "program": "our DFT code", "energy_above_hull_meV_per_atom": 68, "magnetic_order": "none"}, "notes_on_the_results": {"notes": ["By Löwdin's projections, Ni's d orbitals hold 8.86 electrons, and dxy + dx²−y² − (dxz + dyz)/2 − dz² is −0.02, with z along the axis of Vzz. These counts move charge from anions to cations, so they compare only between sites with like neighbours, and to about 0.03 electron. A positive imbalance makes Vzz more positive, but uneven p orbitals, which aren't counted, often outweigh it.", "At Sr, Rh and P, a coarser mesh of k-points may change the gradient by up to a quarter, or by 0.04 × 10²¹ V/m² where it is small."]}, "run_times": {"this_property": ["Our DFT code, r²SCAN single point with electric field gradients, 2 runs (5 atoms): 28 s (2,048 k-points) and 49 s (4,608 k-points) on 4 vCPUs (AMD EPYC).", "Our DFT code, r²SCAN single point (5 atoms, 972 k-points): 19 s on 4 vCPUs (AMD EPYC).", "Together these used 6.4 vCPU-minutes."]}}